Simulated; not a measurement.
{"formula": "BaCaAgBi", "space_group": "F-43m", "property": "spin–orbit splittings at the band edges", "method": {"name": "r²SCAN with spin–orbit coupling", "program": "dft", "known_error": "In our tests on 11 semiconductors with no atom heavier than tellurium, r²SCAN's split-off energies were typically 5% under the measured ones (in Carrier and Wei, arXiv:cond-mat/0403409), while its gaps are usually too narrow, and its spin splittings have had only one test against measurement (Sakano et al., arXiv:1205.3005)."}, "notes": ["The bands, and so the gap, were made self-consistent with spin–orbit coupling, with no atom moved.", "Coordinates of k are in the reciprocal axes of the conventional cell.", "The remaining notes are on the crystal's structure and ground state.", "The ground state's two gaps alone don't show whether spin–orbit coupling has inverted the bands."], "caution": "Some of these results are doubtful; see the notes after them.", "values": {"r²SCAN_gap_without_the_coupling_eV": 0.15, "r²SCAN_gap_with_the_coupling_eV": 0.1, "valence_top_at": "near k = (0.47, 0.46, 0.41)", "conduction_bottom_at": "near k = (0.4, 0, 0)", "valence_spin_splitting_meV": 120, "valence_spin_splitting_coefficient_α_eV_Å": 1.8, "conduction_spin_splitting_meV": 0}, "structure": {"cell": {"a": 8.002}, "sites": [["Ba", "4a", 0, 0, 0], ["Ca", "4b", 0.5, 0.5, 0.5], ["Ag", "4c", 0.25, 0.25, 0.25], ["Bi", "4d", 0.75, 0.75, 0.75]], "relaxed_in": "r²SCAN+rVV10", "starting_structure": "a calculated one from the Alexandria database"}, "ground_state": {"method": "r²SCAN+rVV10", "program": "dft", "energy_above_hull_meV_per_atom": 130, "magnetic_order": "none"}, "notes_on_the_results": {"notes": ["In so narrow a gap the coupling may have inverted the bands, which this calculation doesn't check.", "Without the coupling, neither edge is a threefold level that lies clear of the other bands, so no split-off energy is given.", "Spins at the valence edge: the band's two branches lie 116 meV apart. The edge lies 0.078 Å⁻¹ from L, where time reversal makes them meet, and 32 meV higher than the band there. Near L they part by 2αk, with a linear coefficient α of 1.82 eV Å across [1 1 1] and next to nothing along it. The edge's offset is partly in a direction with less splitting, and parts the levels only as 0.037 Å⁻¹ would at the largest α. The spins circle round the point at right angles to k, in Rashba's pattern. Their component along any one axis makes up at most 50% of their squared length, with each direction of k weighted by its splitting squared. The points that are equivalent to it, or nearly, have other axes, and over them all the share is 33%. Rashba's pattern makes up 100% of the spins' squared length, with the same weights.", "Spins at the conduction edge: the band's two branches lie within 1 meV of each other. The edge is a valley away from the k-points at which time reversal makes them meet, so it has no linear coefficient.", "The remaining notes are on the crystal's structure and ground state.", "In r²SCAN+rVV10, a gap as narrow as this crystal's is often half the real one, or less."]}, "run_times": {"this_property": ["r²SCAN single point, 2 runs (4 atoms): 5 s (4×4×4 k-mesh) and 8 s (7×7×7 k-mesh) on 4 vCPUs (AMD EPYC).", "r²SCAN single point with band energies, 6 runs (4 atoms, 6×6×6 k-mesh): from 8 s (bands at 39 k-points) to 11 s (bands at 18 k-points) on 4 vCPUs (AMD EPYC), summing to 57 s.", "r²SCAN+SOC single point with band energies (4 atoms, 5×5×5 k-mesh, with a search for the band edges over many further k-points): 15 s on 16 vCPUs (AMD EPYC).", "Together these used 8.7 vCPU-minutes."]}}